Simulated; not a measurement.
{"formula": "Ag2InGaSe4", "space_group": "I-4", "property": "point defect", "of": {"defect": "Ag vacancy", "site": ["Ag", "2c", 0, 0.5, 0.25]}, "method": {"name": "DD-RSH-CAM supercell at one k-point, with the atoms held where r²SCAN+rVV10 left them after a search in PBEsol, and corrected for its size", "program": "VASP 6.6.1, with our DFT code for the band gap and the permittivities, and pydefect 0.10.1 for the correction"}, "notes": ["Charges from +1 to −1 were calculated, in a supercell of 48 atoms whose images lie 11.1 Å apart. There, at one mean-value k-point, away from Γ, VASP relaxed seven defect structures with PBEsol, and then, with r²SCAN+rVV10, the best at each charge that the defect held. A relaxation stops, often at its first step in the second functional, once it is predicted to gain under 4 meV more in the first or 8 meV in the second, and that gain is counted. One that runs out of steps may have up to 50 meV left. The size correction (after Kumagai and Oba) uses a static permittivity of 10.7 to 11.0 by axis. Of two sites it is on the one that is lowest at a charge of −1, by 0.02 eV in PBEsol. Its other charges were started only there, and on another site its levels may differ.", "A shallow level's depth isn't the hybrid's own, since the model takes its mass and permittivity from the study in r²SCAN.", "The remaining notes are on the crystal's structure and ground state.", "r²SCAN+rVV10 puts Cu's and Ag's filled d levels too high, so such a compound's gap is typically 0.6 to 1.1 eV too narrow, and can close."], "caution": "Some of these results are doubtful; see the notes after them.", "structure": {"cell": {"a": 6.048, "c": 11.377}, "sites": [["Ag", "2a", 0, 0, 0], ["Ag", "2c", 0, 0.5, 0.25], ["In", "2b", 0, 0, 0.5], ["Ga", "2d", 0, 0.5, 0.75], ["Se", "8g", 0.2316, 0.2643, 0.6312]], "relaxed_in": "r²SCAN+rVV10", "starting_structure": "a calculated one from the Materials Project"}, "values": {"host_band_gap_eV": 1.6, "stable_charges": [0, -1], "transition_levels": [{"charges": "0/-1", "above_valence_band_eV": 0.05, "below_conduction_band_eV": 1.55, "kind": "shallow acceptor"}]}, "ground_state": {"method": "r²SCAN+rVV10", "program": "our DFT code", "energy_above_hull_meV_per_atom": 1, "magnetic_order": "none"}, "notes_on_the_results": {"notes": ["VASP then ran DD-RSH-CAM on two of the defect's structures and on the perfect cell, with the atoms held. Those are the states that were stable in r²SCAN or might become so, and the hybrid hasn't tested any other charge. The valence-band top is the perfect cell's highest level, moved by r²SCAN's step from its k-point to the true top, and the gap of 1.6 eV is DD-RSH-CAM's by our DFT code. DD-RSH-CAM's share of exact exchange falls from 100% at short range to 12% at long range, which is the inverse of the crystal's electronic permittivity, and is half way between at 0.4 Å.", "As the Fermi level rises through the gap, the defect's charge goes from 0 to −1. (0/−1) is shallow: no deeper state of its hole was found, and a hydrogen-like model with a calculated band mass of 0.43 free-electron masses binds it by roughly 0.05 eV. No positive state was found to be stable in the gap.", "Counting from the valence-band top, the study from r²SCAN+rVV10's energies, in HSE06's gap of 1.2 eV, has (0/−1) shallow, about 0.05 eV from the valence-band top by a hydrogen-like model.", "At a charge of −1, its 4 nearest Se (at first 2.65 Å away) move about 0.2 Å inwards.", "In DD-RSH-CAM some of the charge is in a band at a charge of 0, so that state is left out.", "These further numbers aren't settled. A state at a charge of 0 isn't counted, since some of the charge is in a band. If it is counted, then by DD-RSH-CAM's own states, at 0 and −1, (0/−1) lies 0.08 eV above the valence-band top. The energy of so spread a hole depends on the cell. At its one k-point, the perfect crystal's highest filled level lies 0.22 eV below the valence-band top, and the hole gains up to 0.21 eV by exchange with itself."], "on_the_method": {"known_error": "This sort of defect wasn't checked systematically, but donors' levels deeper than 0.1 eV were 0.4 eV from measured ones on average, and anion vacancies' 0.2 eV."}}, "run_times": {"this_property": ["Our DFT code, r²SCAN DFPT permittivity and Born charges with their ground state (8 atoms, 200 k-points, further k-points of its own for the field's response): 78 s on 16 vCPUs (AMD EPYC).", "Our DFT code, RPA@r²SCAN dielectric matrix at one q-point with its ground state (8 atoms, 4 k-points, 868 empty bands, 150 eV screening cutoff): 17 s on 16 vCPUs (AMD EPYC).", "Our DFT code, DD-RSH-CAM single point (8 atoms, 75 k-points): 38 s on 16 vCPUs (AMD EPYC).", "Our DFT code, r²SCAN single point, 2 runs (8 atoms): 7 s (4×4×4 k-mesh) and 19 s (200 k-points) on 4 vCPUs (AMD EPYC).", "Our DFT code, r²SCAN single point with band energies, 2 runs (8 atoms, 5×5×5 k-mesh): 12 s (bands at 3 k-points) and 23 s (bands at 97 k-points) on 4 vCPUs (AMD EPYC).", "Our DFT code, HSE06 single point (8 atoms, 75 k-points): 30 s on 16 vCPUs (AMD EPYC).", "Our DFT code, r²SCAN single point with band energies (8 atoms, 5×5×5 k-mesh, bands at 4 k-points): 10 s on 4 vCPUs (AMD EPYC).", "Our DFT code, r²SCAN DFPT Γ-point phonons, permittivity and Born charges with their ground state (8 atoms, 200 k-points, further k-points of its own for the field's response): 5.1 min on 4 vCPUs (Intel Xeon 6975P-C).", "pydefect, finite-size charge corrections, 7 runs: 2 to 3 s each on 4 vCPUs, summing to 16 s.", "Its runs, timed or not, include those on the perfect crystal, and the semilocal search for the defect's structures."]}}